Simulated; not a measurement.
{"formula": "Hg3BeTe4", "space_group": "P-43m", "property": "Seebeck coefficient against doping and temperature", "of": {"carriers": "holes"}, "method": {"name": "Boltzmann equation at a constant relaxation time, on r²SCAN's bands with spin–orbit coupling and without rVV10", "program": "The DFT code and BoltzTraP2 26.3.1", "known_error": "In our tests on 18 doped crystals with gaps under 1 eV in r²SCAN, it missed 76 measured coefficients by 24 μV/K in the median, and nine in ten by under 100."}, "notes": ["BoltzTraP2 interpolated the bands from 84 k-points that symmetry leaves distinct, and misses further points near the edges by about 1 meV.", "The undoped values hang on the gap, and the coefficient above all on the assumption that electrons and holes have the same relaxation time. At 300 K they hold only for a perfect crystal, since a real one's defects can outnumber so few carriers.", "Each mass is that of one parabolic band with as many holes and the same conductivity or Seebeck coefficient. Those are of the holes alone, and count the undoped crystal's own among them.", "While one sign of carrier conducts, the coefficient depends on how the relaxation time changes with energy, and not on its length. The second set of values has scattering in proportion to the density of states, which in doped crystals missed measurements by more, nearly always falling short, and sometimes had the wrong sign.", "Doping only moves the Fermi level in the static crystal's bands, which is crude at 10²¹ per cm³. Phonon drag and polarons are left out, and whether the crystal can be so doped or so heated isn't calculated.", "The remaining notes are on the crystal's structure and ground state.", "The ground state's two gaps alone don't show whether spin–orbit coupling has inverted the bands.", "Without spin–orbit coupling, a narrow gap in r²SCAN+rVV10 of a compound of Sb, Te, Hg or Tl can be too wide as well as too narrow.", "With spin–orbit coupling a gap in r²SCAN+rVV10 is usually too narrow, unless the bands are inverted, so it needn't be nearer the real one than the gap without."], "caution": "Some of these results are doubtful; see the notes after them.", "values": {"net_doping_per_cm3": [1e+18, 1e+19, 1e+20, 1e+21], "seebeck_coefficient_microvolt_per_K": {"300 K": [500, 305, 125, 34], "600 K": [10, 370, 200, 72], "900 K": [-111, 204, 251, 106]}, "seebeck_coefficient_with_scattering_by_density_of_states_microvolt_per_K": {"300 K": [293, 264, 94, 7], "600 K": [-259, -205, 141, 17], "900 K": [-140, -217, 9, 34]}, "conductivity_over_relaxation_time_1e18_per_ohm_m_s": {"300 K": [0.041, 0.41, 4.1, 37], "600 K": [0.12, 0.42, 4.0, 36], "900 K": [0.68, 0.6, 3.9, 34]}, "undoped_seebeck_coefficient_microvolt_per_K": {"300 K": -395, "600 K": -191, "900 K": -136}, "undoped_seebeck_coefficient_with_scattering_by_density_of_states_microvolt_per_K": {"300 K": -415, "600 K": -190, "900 K": -126}, "undoped_conductivity_over_relaxation_time_1e18_per_ohm_m_s": {"300 K": 0.0055, "600 K": 0.2, "900 K": 0.78}, "undoped_carriers_of_each_sign_per_cm3": {"300 K": 8700000000000000.0, "600 K": 4.3e+17, "900 K": 2.2e+18}, "fermi_level_below_the_valence_band_top_eV": {"300 K": [-0.09, -0.02, 0.06, 0.33], "600 K": [-0.22, -0.11, 0.03, 0.31], "900 K": [-0.31, -0.2, -0.01, 0.29]}, "conductivity_mass_in_electron_masses": {"300 K": [0.68, 0.68, 0.68, 0.77], "600 K": [0.69, 0.69, 0.7, 0.79], "900 K": [0.72, 0.72, 0.73, 0.82]}, "seebeck_mass_in_electron_masses": {"300 K": [1.1, 1.1, 1.0, 1.1], "600 K": [1.0, 1.0, 1.0, 1.2], "900 K": [1.1, 1.1, 1.1, 1.3]}, "highest_power_factor_over_relaxation_time_1e10_W_per_m_K2_s": {"300 K": 6.5, "600 K": 19, "900 K": 38}, "doping_at_that_power_factor_per_cm3": {"300 K": 8e+19, "600 K": 1e+21, "900 K": 1e+21}, "seebeck_coefficient_at_that_power_factor_microvolt_per_K": {"300 K": 138, "600 K": 72, "900 K": 106}, "with_a_coefficient_of_at_least_100_microvolt_per_K": {"highest_power_factor_over_relaxation_time_1e10_W_per_m_K2_s": {"600 K": 18}, "doping_at_that_power_factor_per_cm3": {"600 K": 3e+20}, "seebeck_coefficient_at_that_power_factor_microvolt_per_K": {"600 K": 123}}, "gap_of_these_bands_eV": 0.29}, "structure": {"cell": {"a": 6.295}, "sites": [["Hg", "3c", 0, 0.5, 0.5], ["Be", "1a", 0, 0, 0], ["Te", "4e", 0.227, 0.227, 0.227]], "relaxed_in": "r²SCAN+rVV10", "starting_structure": "a calculated one, made by putting other elements into a structure from the Materials Project or the Crystallography Open Database and relaxing it with the learned potential PET-OMat"}, "ground_state": {"method": "r²SCAN+rVV10", "program": "dft", "energy_above_hull_meV_per_atom": 28, "magnetic_order": "none"}, "notes_on_the_results": {"notes": ["The undoped crystal's own electrons and holes change the coefficient by 10 μV/K or more up to 10¹⁹ per cm³ at 600 K and up to 10¹⁹ at 900 K, and the second set's often at heavier doping and lower temperature too. Those values, of which some even have their sign reversed, hang on the gap, and on giving electrons and holes the same relaxation time. r²SCAN usually makes a gap too narrow. HSE06 gives these bands a gap of 0.63 eV.", "The bands have a gap of 0.29 eV, against a gap of 0.54 eV without spin–orbit coupling.", "Within 0.3 eV of their top, the valence bands have maxima at Γ (one valley, shared by 2 bands).", "The highest power factor is sought among the dopings of 10¹⁷ to 10²¹ per cm³ that give the coefficient the carriers' own sign, and leave the Fermi level within 0.5 eV of the gap. At 600 and 900 K it is still rising at one of those limits. At 600 K its coefficient is under 100 μV/K in size, so the carriers' own conduction of heat would leave a poor thermoelectric."]}, "run_times": {"this_property": ["r²SCAN single point, 2 runs (8 atoms): 8 s (54 k-points) and 9 s (256 k-points) on 4 vCPUs (AMD EPYC).", "r²SCAN single point with band energies, 2 runs (8 atoms, 5×5×5 k-mesh): 8 s (bands at 2 k-points) and 12 s (bands at 36 k-points) on 4 vCPUs (AMD EPYC).", "r²SCAN+SOC single point with band energies, 4 runs (8 atoms, 5×5×5 k-mesh): from 10 s (bands at 8 k-points) to 25 s (bands at 60 k-points) on 16 vCPUs (AMD EPYC), summing to 66 s.", "BoltzTraP2, band interpolation and Boltzmann transport (8 atoms, 14 bands, 84 irreducible k-points): 10 s on 4 vCPUs (Intel Xeon).", "BoltzTraP2, band interpolation and search for valleys (8 atoms, 14 bands, 84 irreducible k-points): 8 s on 4 vCPUs (Intel Xeon).", "Together these used 21 vCPU-minutes."]}}